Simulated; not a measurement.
{"formula": "Sr5Ge3", "space_group": "I4/mcm", "property": "pair of antisites", "of": {"defect": "Ge and Sr on each other's sites", "charge": 0}, "method": {"name": "r²SCAN supercell, relaxed in a fixed cell", "program": "dft", "known_error": "It wasn't checked against measurement; in our tests larger cells changed it by up to 0.52 eV, and may change it by more where the two atoms aren't neighbours or leave their sites."}, "notes": ["An element's sites are numbered in the order in which the structure lists them."], "structure": {"cell": {"a": 8.159, "c": 15.805}, "sites": [["Sr", "4c", 0, 0, 0], ["Sr", "16l", 0.1797, 0.6797, 0.1393], ["Ge", "4a", 0, 0, 0.25], ["Ge", "8h", 0.387, 0.887, 0]], "relaxed_in": "r²SCAN", "starting_structure": "a measured one from the Crystallography Open Database"}, "values": {"energy_to_exchange_two_nearby_atoms_eV": null}, "ground_state": {"method": "r²SCAN", "program": "dft", "energy_above_hull_meV_per_atom": 7, "magnetic_order": "none"}, "notes_on_the_results": {"notes": ["Its energy isn't settled. A pair that lies 0.53 eV above the cheapest fails a check. One Sr lies 7.5 Å away, about as far as the supercell reaches, yet its bond to one Ge, which is 4.7 Å from the defect, goes from 3.29 to 3.59 Å. So the distortion may be that of the defect and its copies together, and a lone one's may differ. In a supercell of 48 atoms that repeats every 9.8 Å, the calculation gave 3.18 eV for the exchange of Ge2–Sr1 (3.29 Å). A lone swap's energy in this crystal may be very different, so nothing here counts as a value. A learned potential (PET-OMat) gave DFT its first guess. Ge2–Sr2 (3.29 Å), Ge2–Sr2 (3.25 Å), Ge1–Sr2 (3.47 Å) and Ge1–Sr2 (6.84 Å) don't count, since on relaxing one of the two atoms goes back to its own site, or to another site of its element, or a like atom takes the site that it left. But the exchange of Ge2–Sr2 (3.29 Å) then leaves another defect, with an atom of Ge 2.7 Å from the nearest Ge site. That takes only about 2.6 eV, on the relaxation's k-points and with no further check, so the crystal may disorder more easily than its swap suggests."]}, "run_times": {"this_property": ["The learned potential PET-OMat, relaxations of a supercell with an antisite pair, 2 runs (48 atoms): 38 s (6 defect positions) and 52 s (5 defect positions) on 16 vCPUs.", "r²SCAN relaxation in a fixed cell, 12 runs (48 atoms, 15 k-points): from 34 s (6 steps) to 5.2 min (23 steps) on 16 vCPUs, summing to 26 min.", "r²SCAN single point, 3 runs: from 28 s (16 atoms, 270 k-points) to 4.7 min (48 atoms, 90 k-points) on 16 vCPUs (Intel Xeon), summing to 9.3 min.", "r²SCAN single point (16 atoms, 45 k-points): 29 s on 4 vCPUs (Intel Xeon).", "Together these used 9.9 vCPU-hours.", "Its runs, timed or not, include those on the perfect crystal."]}}